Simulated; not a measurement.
{"material": "amorphous SiO₂/largely crystalline HfO₂ with an oxide layer of 50% Dy and 50% Sm", "family": "dipole layers between amorphous silica and largely crystalline hafnia", "design": {"dopant": "Dy", "codopant": "Sm", "share": 50}, "added_cations_1e14_per_cm2": {"Dy": 3.63, "Sm": 3.63}, "method": "Learned potentials made this structure. NEP89 quenched the two films, and PET-MAD relaxed them, and then, with every mass set to 25 u, melted the middle of the stack at 5000 K, held it at 3200 K for 4.5 ps, cooled it to 1400 K in 9 ps and then to 100 K, and relaxed it. r²SCAN in our DFT code at 500 eV (PAW, Γ point, dipole correction) then relaxed it for up to 12 steps, towards 0.12 eV/Å. Atoms tagged 0 stayed where the potentials put them, and those tagged 2 moved as one body. The undoped stacks' and crystalline oxides' values were calculated beforehand in our DFT code, with the same PAW files. A threshold shift is the vacuum step of a blank, which is the same stack with a layer of HfO₂, less this stack's. The learned potential is poor for open 4f shells, so it melted Y in place of Dy, and only the DFT relaxation tells the two apart. There Dy is trivalent, with its 4f electrons held in the core, so their levels are left out of the gap. The learned potential is poor for open 4f shells, so it melted Y in place of Sm, and only the DFT relaxation tells the two apart. There Sm is trivalent, with its 4f electrons held in the core, so their levels are left out of the gap.", "check_against_measurements": "This method missed its check: for six elements, differences between mean shifts were 0.32 V off, where 0.25 was allowed and predicting no change gives 0.44. That supports a large change's direction, and not its size. The other quantities are unchecked. Measured with Dy alone, in other stacks: about −0.25 V from a 1 nm cap, of which an unknown share reached the interface (Van Elshocht et al., Journal of Vacuum Science and Technology B 27, 209, 2009). No measured shift was compared for Sm.", "limits": "There is no silicon channel, gate metal or fixed charge, and the layer was put at the interface by hand. The potentials have no explicit long-range electrostatics. PET-MAD's energies favour large dipoles more than r²SCAN's do, so it probably exaggerates differences between layers. The slab's free faces can set its gap. The melt's height is fixed by an assumed volume for each oxide, which the added thickness mostly repeats.", "note": "This is one small glass. Its step scatters from glass to glass by 0.6 to 1.2 V, depending on the layer, so only the mean of many is a prediction. A state's shares are as our DFT code divides it among the atoms, and another division would give other shares.", "caution": "Some of these results are doubtful; see the notes after them.", "zero_of_the_shifts": "The blank only adds HfO₂ to HfO₂, which should shift nothing, yet its vacuum step lies 0.26 ± 0.05 V from that of the stack with no layer, for an unknown cause. So the zero of these shifts is unsure by about that much, and those from the blank were mostly more negative than the measured ones.", "threshold_shift_of_all_cells_V": {"mean": -0.524, "standard_error": 0.077, "cells": 128, "mean_from_the_stack_with_no_layer": -0.259}, "r2SCAN": {"vacuum_step_hafnia_less_silica_eV": -1.021, "slab_gap_eV": 4.084, "highest_filled_state_shares": {"Si": 0.0, "O": 0.95, "Hf": 0.03, "Dy": 0.01, "Sm": 0.01}, "lowest_empty_state_shares": {"Si": 0.0, "O": 0.39, "Hf": 0.61, "Dy": 0.0, "Sm": 0.0}, "threshold_shift_V": -0.579, "largest_force_left_eV_per_angstrom": 0.088, "dopants": {"Dy": {"effective_coordination_number": 4.94, "oxygen_bond_angstrom": 2.246, "share_of_its_oxygens_on_Si": 0.26, "share_of_its_oxygens_on_Hf": 0.68}, "Sm": {"effective_coordination_number": 5.19, "oxygen_bond_angstrom": 2.322, "share_of_its_oxygens_on_Si": 0.35, "share_of_its_oxygens_on_Hf": 0.65}}, "Si_O_Si_bridges": 44, "oxygens_on_one_Si": 8, "O_O_bonds": 0}, "structure_from_the_learned_potentials": {"cell_angstrom": [10.5, 10.5, 29.0], "elements": "Si Si Si Si O Si O O O O O O O O Si O Si O O O O Si Si O Si O Si Si O Si O Si O O Si O O Si Si O Si O O O Si O Si O O O O O O O O Si O O O Si O O O O O O Si O O O Si O O O O Hf Hf Hf O O Hf O Hf O Hf O O Hf O O Hf Hf O O Hf Hf O O Hf Hf O O O O Hf O O Hf O Hf O O Hf O O O O O O O Hf O O O O Hf Hf O O O O O Hf Hf O O O O O O O O Hf Hf Dy O O Dy Sm Dy Sm O O O O Dy Sm O O O Sm O O O", "tags": "10110101010010101001100110010000001010010001110011011111001011010101111012222222211112211112212111111122111221212121221211121121221112221212222211111111111111111111", "positions_angstrom": [[0.831, 7.422, 11.464], [0.029, 0.477, 6.102], [4.079, 1.209, 11.034], [1.388, 1.041, 9.755], [0.359, 4.674, 5.463], [10.062, 3.446, 10.543], [9.82, 3.483, 7.485], [6.554, 0.116, 14.034], [0.684, 6.24, 7.673], [6.732, 10.031, 11.525], [0.181, 1.954, 5.451], [3.672, 9.9, 7.755], [7.246, 7.708, 10.459], [10.15, 7.222, 5.474], [4.485, 3.884, 9.423], [7.643, 7.976, 5.552], [10.36, 6.031, 9.045], [6.54, 6.491, 7.35], [8.519, 3.264, 5.182], [6.324, 9.785, 8.851], [0.874, 8.828, 12.254], [5.299, 6.483, 8.362], [2.772, 0.63, 7.153], [5.376, 8.028, 16.629], [6.806, 9.328, 13.014], [7.267, 3.893, 7.405], [9.726, 9.904, 8.623], [5.001, 0.832, 14.097], [4.418, 3.445, 7.854], [9.18, 8.419, 5.979], [9.658, 9.838, 5.303], [4.358, 3.107, 6.283], [4.987, 6.878, 5.271], [2.139, 1.494, 8.381], [0.475, 4.865, 12.876], [1.559, 10.446, 6.311], [0.16, 8.971, 15.104], [0.732, 6.16, 6.043], [6.57, 6.749, 5.762], [4.796, 7.84, 9.136], [3.713, 6.039, 5.934], [9.44, 8.628, 7.598], [3.912, 6.239, 7.538], [4.771, 2.479, 10.226], [4.726, 9.463, 8.952], [2.362, 6.86, 11.296], [8.556, 4.02, 8.36], [9.779, 0.637, 7.547], [4.29, 10.272, 10.286], [5.366, 2.002, 15.138], [2.232, 6.563, 5.541], [0.197, 2.022, 10.214], [5.548, 5.202, 9.415], [0.494, 6.542, 16.573], [8.567, 3.357, 9.847], [7.225, 9.28, 10.155], [7.074, 5.351, 5.112], [8.817, 5.601, 8.682], [10.487, 6.328, 12.359], [9.993, 3.36, 5.874], [0.37, 4.704, 9.885], [2.44, 1.237, 10.98], [3.708, 4.437, 5.586], [0.685, 10.097, 9.412], [3.584, 1.677, 6.194], [10.029, 3.728, 12.145], [7.146, 3.866, 5.78], [3.239, 4.562, 10.214], [0.083, 7.331, 9.996], [8.678, 9.936, 9.818], [3.122, 5.436, 11.61], [5.812, 2.971, 5.55], [9.268, 2.502, 18.785], [0.662, 6.607, 23.836], [7.666, 6.607, 23.828], [4.166, 10.488, 22.358], [5.915, 2.652, 23.458], [7.665, 10.49, 22.36], [5.915, 4.123, 22.066], [9.417, 6.652, 21.873], [9.414, 2.652, 23.465], [7.755, 0.14, 20.17], [0.601, 1.533, 15.805], [7.89, 3.746, 16.513], [1.953, 5.423, 15.744], [5.916, 6.651, 21.873], [9.416, 4.123, 22.074], [0.526, 8.52, 17.005], [2.801, 6.778, 14.548], [4.122, 5.309, 20.205], [7.144, 8.719, 17.448], [7.666, 5.238, 22.355], [7.661, 3.8, 23.886], [0.607, 5.783, 20.119], [0.665, 5.24, 22.361], [7.696, 3.951, 18.46], [7.319, 7.722, 19.212], [7.674, 5.346, 20.247], [2.52, 6.664, 19.677], [2.388, 1.031, 19.648], [2.396, 2.918, 19.174], [1.196, 3.394, 16.481], [2.412, 1.403, 21.876], [2.414, 9.376, 22.074], [9.436, 0.439, 18.948], [0.598, 0.276, 20.153], [4.053, 10.161, 14.582], [0.663, 10.49, 22.361], [5.917, 1.4, 21.875], [5.83, 6.441, 19.759], [2.411, 6.654, 21.877], [0.26, 4.876, 14.472], [4.165, 5.239, 22.357], [3.08, 0.426, 17.933], [4.167, 6.605, 23.831], [5.748, 8.098, 13.185], [9.414, 9.374, 22.069], [4.166, 3.798, 23.884], [4.154, 0.278, 20.316], [5.916, 9.372, 22.069], [5.972, 0.832, 19.641], [5.624, 10.04, 18.216], [1.391, 0.671, 14.292], [0.664, 1.358, 23.836], [9.72, 8.554, 18.738], [9.226, 6.807, 19.661], [2.415, 2.652, 23.461], [8.295, 8.799, 13.242], [7.664, 9.049, 23.886], [0.662, 9.05, 23.887], [3.93, 4.883, 16.025], [2.446, 8.727, 16.355], [3.802, 9.067, 17.765], [2.414, 7.902, 23.462], [4.166, 9.047, 23.885], [0.665, 3.8, 23.888], [4.344, 7.726, 19.309], [7.665, 1.357, 23.835], [1.965, 8.308, 18.742], [4.164, 1.356, 23.83], [2.415, 4.125, 22.072], [9.414, 1.403, 21.879], [5.915, 7.901, 23.458], [9.414, 7.901, 23.459], [9.936, 10.117, 13.472], [0.289, 0.289, 17.368], [9.347, 1.413, 14.911], [0.614, 4.059, 18.52], [7.386, 1.662, 15.843], [6.607, 6.391, 12.047], [2.333, 9.013, 14.195], [6.018, 5.188, 18.205], [4.561, 5.648, 12.311], [4.587, 1.283, 12.562], [8.3, 7.623, 16.367], [4.146, 3.997, 17.974], [8.798, 5.729, 15.568], [2.401, 5.444, 18.06], [6.11, 2.553, 18.67], [2.05, 4.603, 12.555], [5.049, 6.526, 14.92], [7.077, 5.799, 14.158], [9.213, 5.375, 18.228], [8.029, 0.103, 17.367]]}, "structure_after_r2SCAN": {"cell_angstrom": [10.5, 10.5, 29.0], "elements": "Si Si Si Si O Si O O O O O O O O Si O Si O O O O Si Si O Si O Si Si O Si O Si O O Si O O Si Si O Si O O O Si O Si O O O O O O O O Si O O O Si O O O O O O Si O O O Si O O O O Hf Hf Hf O O Hf O Hf O Hf O O Hf O O Hf Hf O O Hf Hf O O Hf Hf O O O O Hf O O Hf O Hf O O Hf O O O O O O O Hf O O O O Hf Hf O O O O O Hf Hf O O O O O O O O Hf Hf Dy O O Dy Sm Dy Sm O O O O Dy Sm O O O Sm O O O", "tags": "10110101010010101001100110010000001010010001110011011111001011010101111012222222211112211112212111111122111221212121221211121121221112221212222211111111111111111111", "positions_angstrom": [[0.741, 7.326, 11.412], [0.029, 0.477, 6.102], [4.017, 1.194, 11.011], [1.362, 1.004, 9.724], [0.359, 4.674, 5.463], [10.009, 3.363, 10.478], [9.82, 3.483, 7.485], [6.386, -0.041, 13.948], [0.684, 6.24, 7.673], [6.672, 9.988, 11.436], [0.181, 1.954, 5.451], [3.672, 9.9, 7.755], [7.246, 7.685, 10.305], [10.15, 7.222, 5.474], [4.452, 3.882, 9.412], [7.643, 7.976, 5.552], [10.36, 5.972, 9.02], [6.54, 6.491, 7.35], [8.519, 3.264, 5.182], [6.305, 9.784, 8.787], [0.722, 8.759, 12.106], [5.299, 6.483, 8.362], [2.772, 0.63, 7.153], [5.127, 7.768, 16.421], [6.663, 9.208, 12.89], [7.267, 3.893, 7.405], [9.726, 9.904, 8.623], [4.842, 0.692, 14.068], [4.418, 3.445, 7.854], [9.18, 8.419, 5.979], [9.658, 9.838, 5.303], [4.358, 3.107, 6.283], [4.987, 6.878, 5.271], [2.139, 1.494, 8.381], [0.404, 4.723, 12.768], [1.559, 10.446, 6.311], [-0.017, 8.837, 14.906], [0.732, 6.16, 6.043], [6.57, 6.749, 5.762], [4.777, 7.834, 9.14], [3.713, 6.039, 5.934], [9.44, 8.628, 7.598], [3.912, 6.239, 7.538], [4.714, 2.497, 10.256], [4.716, 9.456, 8.938], [2.293, 6.801, 11.316], [8.556, 4.02, 8.36], [9.779, 0.637, 7.547], [4.254, 10.272, 10.252], [5.182, 1.883, 15.073], [2.232, 6.563, 5.541], [0.125, 1.94, 10.136], [5.528, 5.206, 9.439], [0.267, 6.363, 16.397], [8.51, 3.314, 9.81], [7.216, 9.262, 10.079], [7.074, 5.351, 5.112], [8.817, 5.601, 8.682], [10.433, 6.208, 12.302], [9.993, 3.36, 5.874], [0.34, 4.625, 9.846], [2.384, 1.222, 10.956], [3.708, 4.437, 5.586], [0.698, 10.048, 9.377], [3.584, 1.677, 6.194], [9.926, 3.613, 12.069], [7.146, 3.866, 5.78], [3.161, 4.576, 10.094], [0.044, 7.275, 9.948], [8.666, 9.958, 9.803], [3.017, 5.344, 11.544], [5.812, 2.971, 5.55], [8.96, 2.279, 18.496], [0.356, 6.37, 23.536], [7.359, 6.37, 23.529], [3.858, 10.251, 22.058], [5.608, 2.416, 23.159], [7.358, 10.253, 22.06], [5.608, 3.886, 21.766], [9.11, 6.414, 21.573], [9.107, 2.415, 23.165], [7.434, -0.096, 19.898], [0.552, 1.278, 15.646], [7.626, 3.637, 16.274], [1.765, 5.21, 15.638], [5.609, 6.414, 21.573], [9.109, 3.886, 21.775], [0.288, 8.328, 16.797], [2.62, 6.488, 14.381], [3.833, 5.077, 19.915], [6.888, 8.49, 17.189], [7.359, 5.001, 22.056], [7.354, 3.563, 23.586], [0.333, 5.55, 19.844], [0.358, 5.003, 22.061], [7.411, 3.777, 18.218], [7.045, 7.477, 18.934], [7.37, 5.107, 19.959], [2.238, 6.468, 19.403], [2.081, 0.753, 19.333], [2.093, 2.653, 18.964], [1.003, 3.162, 16.316], [2.105, 1.166, 21.576], [2.107, 9.139, 21.775], [9.154, 0.213, 18.736], [0.312, 0.015, 19.916], [3.932, 10.02, 14.606], [0.356, 10.253, 22.062], [5.61, 1.163, 21.576], [5.532, 6.219, 19.461], [2.104, 6.417, 21.578], [0.176, 4.651, 14.345], [3.858, 5.002, 22.057], [2.825, 0.262, 17.593], [3.86, 6.368, 23.531], [5.571, 8.003, 12.944], [9.107, 9.138, 21.77], [3.859, 3.561, 23.584], [3.852, 0.009, 19.994], [5.609, 9.135, 21.769], [5.673, 0.617, 19.36], [5.392, 9.881, 17.88], [1.308, 0.491, 14.087], [0.357, 1.12, 23.536], [9.474, 8.327, 18.536], [8.951, 6.593, 19.392], [2.108, 2.415, 23.162], [8.134, 8.648, 13.129], [7.356, 8.812, 23.586], [0.355, 8.813, 23.587], [3.691, 4.533, 15.841], [2.218, 8.439, 16.145], [3.583, 8.878, 17.489], [2.107, 7.665, 23.163], [3.859, 8.81, 23.585], [0.358, 3.563, 23.589], [4.071, 7.518, 19.041], [7.358, 1.12, 23.535], [1.714, 8.148, 18.526], [3.857, 1.119, 23.53], [2.108, 3.888, 21.772], [9.107, 1.166, 21.579], [5.608, 7.664, 23.159], [9.107, 7.664, 23.159], [9.784, 9.995, 13.309], [0.089, 0.078, 17.219], [9.297, 1.233, 14.76], [0.326, 3.807, 18.313], [7.27, 1.477, 15.714], [6.465, 6.318, 11.826], [2.262, 8.789, 13.956], [5.714, 4.964, 17.919], [4.451, 5.502, 12.25], [4.474, 1.181, 12.543], [8.103, 7.472, 16.123], [3.867, 3.688, 17.789], [8.657, 5.527, 15.326], [2.141, 5.209, 17.819], [5.856, 2.336, 18.406], [1.953, 4.432, 12.394], [4.891, 6.139, 14.722], [6.971, 5.605, 13.811], [8.953, 5.159, 17.975], [7.854, -0.184, 17.165]]}, "notes_on_the_results": {"known_limit": "Where our DFT code holds a lanthanide's 4f shell in the core, it uses pslibrary's PAW files with an added f projector. That projector was set by agreement with VASP, so a repeat in VASP isn't wholly independent. "}, "run_times": ["melt and quench of 2 cells with the learned potential PET-MAD, 64 runs (164 atoms): 3,714 to 6,602 s each on 4 vCPUs (AMD EPYC).", "r²SCAN relaxation in our DFT code, 128 runs (164 atoms): 125 to 1,239 s each on 16 vCPUs (AMD EPYC, Intel Xeon).", "HSE06 single point in our DFT code, 4 runs (164 atoms): 522 to 854 s each on 16 vCPUs (AMD EPYC, Intel Xeon)."]}